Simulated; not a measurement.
{"formula": "LiV3O8", "space_group": "P2_1/m", "property": "the optical frequencies, with the atoms that move in each", "method": {"name": "lattice dynamics at Γ, starting from the crystal as relaxed in PBE0", "program": "our DFT code", "run_in": "PBE0", "as_run": ["Our DFT code calculated the vibrations at Γ by perturbation theory in PBE0, for the relaxed crystal. The force constants come from a coarser k-mesh than usual, and are corrected by the change that r²SCAN shows between the two."], "in_general": "The harmonic frequencies at the zone centre of the primitive cell are calculated in the ground state's own method and magnetic order, for a metal or an insulator. They leave out the longitudinal shift, anharmonicity and the rest of the zone, so they can't show that a crystal is stable. Against 15 or more crystals' measurements, r²SCAN's and HSE06's highest frequency was typically 2 or 3% off, more if soft. Our DFT code gives the force constants, or VASP the forces on displaced atoms, from which our own scripts take them. The scripts impose the crystal's symmetry and the acoustic sum rule, and find the modes."}, "notes": ["Our DFT code calculated the vibrations at Γ by perturbation theory in PBE0, for the relaxed crystal. The force constants come from a coarser k-mesh than usual, and are corrected by the change that r²SCAN shows between the two."], "caution": "Some of these results are doubtful; see the notes after them.", "values": {"lowest_optical_vibration_at_Γ_in_cm⁻¹": -66, "highest_vibration_at_Γ_without_the_longitudinal_shift_in_cm⁻¹": 1117}, "structure": {"cell": {"a": 6.775, "b": 3.542, "c": 11.753, "beta": 105.1}, "sites": [["Li", "2e", 0.1771, 0.25, 0.1811], ["V", "2e", 0.6937, 0.25, 0.0371], ["V", "2e", 0.7306, 0.25, 0.3095], ["V", "2e", 0.8753, 0.25, 0.5826], ["O", "2e", 0.0499, 0.25, 0.4268], ["O", "2e", 0.1823, 0.25, 0.6753], ["O", "2e", 0.3944, 0.25, 0.9614], ["O", "2e", 0.5067, 0.25, 0.2268], ["O", "2e", 0.6776, 0.25, 0.4533], ["O", "2e", 0.7724, 0.25, 0.6886], ["O", "2e", 0.8178, 0.25, 0.939], ["O", "2e", 0.8655, 0.25, 0.1716]], "relaxed_in": "PBE0", "starting_structure": "a calculated one from the Materials Project"}, "notes_on_the_results": {"notes": ["Optical vibrations at Γ in cm⁻¹, each with the element that has the largest share of its kinetic energy: 66i (96% Li), 65i (94% Li), 65 (77% V), 72 (58% O), 75 (68% V), 79 (50% V), 98 (69% V), 113 (61% V), 139 (73% V), 142 (46% O), 144 (49% O), 171 (72% Li), 174 (50% Li), 177 (61% V), 203 (47% O), 207 (68% O), 217 (83% O), 220 (60% O), 225 (56% O), 234 (65% O), 252 (76% O), 253 (89% O), 259 (66% Li), 260 (84% O), 261 (75% O), 263 (63% O), 268 (77% O), 271 (61% Li), 275 (77% O), 277 (70% O), 279 (85% O), 293 (76% O), 298 (54% O), 299 (64% O), 314 (70% O), 323 (77% O), 324 (90% O), 325 (94% O), 328 (91% O), 337 (79% O), 348 (68% O), 398 (84% O), 399 (87% O), 457 (96% O), 458 (95% O), 460 (89% O), 491 (96% O), 496 (86% O), 500 (90% O), 510 (79% O), 531 (84% O), 544 (85% O), 563 (100% O), 592 (73% O), 625 (69% O), 631 (99% O), 655 (64% O), 667 (99% O), 743 (87% O), 754 (80% O), 761 (97% O), 851 (73% O), 876 (82% O), 1017 (75% O), 1037 (75% O), 1055 (75% O), 1056 (75% O), 1099 (73% O), 1117 (74% O). In a polar crystal these are the transverse frequencies.", "An imaginary frequency means that in PBE0 the crystal would distort along that vibration. Moving the atoms along the vibration at 66i cm⁻¹ would lower the space group to P-1.", "With an imaginary vibration, no element's frequency in step with its copies is given, nor the root mean square of all."], "on_the_method": {"caveats": ["An imaginary frequency means that in PBE0 the crystal would distort along that vibration."]}}, "run_times": {"this_calculation": ["Our DFT code, PBE0 DFPT Γ-point phonons with their ground state (24 atoms, 18 k-points): 87 min on 16 vCPUs (Intel Xeon).", "Our DFT code, r²SCAN DFPT Γ-point phonons with their ground state, 2 runs (24 atoms): 29 s (18 k-points) and 63 s (60 k-points) on 16 vCPUs (Intel Xeon).", "Together these used 24 vCPU-hours."]}}